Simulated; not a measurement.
{"formula": "Cs2NbIBr5", "space_group": "I4mm", "property": "Bader charges", "method": {"name": "r²SCAN+rVV10, with Bader's analysis of the density", "program": "our DFT code", "known_error": "In our tests on over 100 crystals, our DFT code's and VASP's mean charges of an element differed by 0.01 e in the median, and by about 0.3 e at most, in perchlorates, where our DFT code's match a calculation with all the electrons."}, "notes": ["A Bader charge is not an oxidation state: in a salt it's usually smaller, and in an alloy it also counts how the atoms share the space.", "Our own script averages the atoms' charges, and gives any maximum of the density on a bond between two like atoms of a non-metal or metalloid to those atoms.", "The values leave out spin–orbit coupling.", "The remaining notes are on the crystal's structure and ground state.", "Without a U, the gap in r²SCAN+rVV10 of a compound with moments on an open d shell can be several times too narrow.", "r²SCAN+rVV10 can choose the wrong magnetic order, or give one to a crystal that really has none."], "caution": "The crystal's structure or ground state is in some doubt; see the notes after the results.", "structure": {"cell": {"a": 7.657, "c": 10.942}, "sites": [["Cs", "4b", 0, 0.5, 0], ["Nb", "2a", 0, 0, 0.2487], ["I", "2a", 0, 0, 0.5062], ["Br", "2a", 0, 0, 0.0107], ["Br", "8c", 0.2379, 0.2379, 0.2509]], "relaxed_in": "r²SCAN+rVV10", "starting_structure": "a calculated one from the Alexandria database"}, "values": {"mean_charges_e": {"Cs": 0.85, "Nb": 1.93, "I": -0.55, "Br": -0.62}, "mean_basin_volumes_Å3": {"Cs": 37.4, "Nb": 13.6, "I": 44.3, "Br": 37.5}}, "ground_state": {"method": "r²SCAN+rVV10", "program": "our DFT code", "energy_above_hull_meV_per_atom": 5, "magnetic_order": "ferromagnetic", "kind_of_order_is_decided_in_this_method": false}, "notes_on_the_results": {"notes": ["The remaining notes are on the crystal's structure and ground state.", "The magnetic order is undecided, since the lowest states are too close to rank with confidence.", "A distortion to a lower symmetry strains the crystal by up to 0.2% and shifts atoms by up to 0.01 Å, which is averaged out in the structure that is given."]}, "run_times": {"this_property": ["Our DFT code, r²SCAN+rVV10 single point with Bader charges (9 atoms, 5×5×5 k-mesh, spin-polarised): 29 s on 16 vCPUs (Intel Xeon)."]}}